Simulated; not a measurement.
{"formula": "Rb2NaZnF6", "space_group": "Fm-3m", "property": "Bader charges", "method": {"name": "r²SCAN, with Bader's analysis of the density", "program": "our DFT code", "known_error": "In our tests on over 100 crystals, our DFT code's and VASP's mean charges of an element differed by 0.01 e in the median, and by about 0.3 e at most, in perchlorates, where our DFT code's match a calculation with all the electrons."}, "notes": ["A Bader charge is not an oxidation state: in a salt it's usually smaller, and in an alloy it also counts how the atoms share the space.", "Our own script averages the atoms' charges, and gives any maximum of the density on a bond between two like atoms of a non-metal or metalloid to those atoms.", "Electrons between the atoms, as in an electride, count as an atom's unless the density has a maximum there.", "The remaining notes are on the crystal's structure and ground state.", "Without a U, r²SCAN can turn an insulating oxide or halide with moments into a metal.", "r²SCAN can give a metal moments that are too large, or that the real one lacks, and can choose the wrong order."], "caution": "The crystal's structure or ground state is in some doubt; see the notes after the results.", "structure": {"cell": {"a": 8.41}, "sites": [["Rb", "8c", 0.25, 0.25, 0.25], ["Na", "4a", 0, 0, 0], ["Zn", "4b", 0.5, 0.5, 0.5], ["F", "24e", 0.2688, 0, 0]], "relaxed_in": "r²SCAN", "starting_structure": "a calculated one from the Alexandria database"}, "values": {"mean_charges_e": {"Rb": 0.91, "Na": 0.9, "Zn": 1.7, "F": -0.74}, "mean_basin_volumes_Å3": {"Rb": 23.3, "Na": 7.7, "Zn": 7.3, "F": 14.5}}, "ground_state": {"method": "r²SCAN", "program": "our DFT code", "energy_above_hull_meV_per_atom": 0, "magnetic_order": "ferromagnetic"}, "notes_on_the_results": {"notes": ["The remaining notes are on the crystal's structure and ground state.", "The Zn ions lie on a symmetry axis and, by a rough count from the net moment, may have their d level partly filled. Uniform strains that split it led to no clearly lower state, but no run started from a Jahn–Teller distortion that alternates from ion to ion. So r²SCAN could have missed a gap that needs such a distortion, or an order of the orbitals or charges."]}, "run_times": {"this_property": ["Our DFT code, r²SCAN single point with Bader charges (10 atoms, 1,024 k-points, spin-polarised): 40 s on 4 vCPUs (Intel Xeon)."]}}